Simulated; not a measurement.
{"formula": "TlSc2IO8", "space_group": "Cmmm", "property": "orbital make-up of the electronic states", "method": {"name": "r²SCAN, with Löwdin's projections of the states", "program": "our DFT code", "known_error": "In our tests on 61 crystals, our DFT code and VASP agreed within 0.05 eV on a centre and 1 point on a share nine times in ten, but another choice of orbitals often changes a share by 10 to 60% of itself, and typically moves a centre by 0.1 eV, or by 0.3 for an early metal's d and 0.7 for a metal's p."}, "notes": ["Our DFT code projects the states on free atoms' orbitals, made orthogonal by Löwdin's method, and our own script averages over energy, so counts and shares are approximate.", "A shell's centre is the mean energy of the middle 80% of its filled states, over all its element's atoms, and its marks are the means around their 10% and 90% points. Its count includes its share of the bonds, so a formally empty shell has one too.", "What a shell has below the lowest energy that is counted, as in the 2s bands of N, O and F, is left out, so its count can be short.", "Energies are from the valence-band top, and states are counted down to −12 eV, or −17 for Tl 6s. A shell may have gaps between its marks, so its centre is a mean and needn't be a level. Weight in a distant band can pull a mark far out, and the centre too.", "The shares of the highest filled and the lowest empty state are means over any states that are degenerate with them. Those within 0.3 eV can differ, since a flatter band nearby can outweigh that state.", "The rest of the states lies in shells that aren't named, such as most elements' outer s, or in no orbital, as between the atoms. Most metals' empty p shells aren't projected on, so their neighbours' counts and shares take in part of that weight.", "The d shell of Sc is wide enough to take in part of the neighbours' states, so its weight in the filled states can be too high.", "These states are calculated without spin–orbit coupling, which would split I 5p and Tl 6p.", "The remaining notes are on the crystal's structure and ground state.", "The gap in r²SCAN is typically 20 to 30% too narrow, by our tests."], "structure": {"cell": {"a": 6.596, "b": 6.78, "c": 6.654}, "sites": [["Tl", "2a", 0, 0, 0], ["Sc", "4l", 0, 0.5, 0.2486], ["I", "2d", 0, 0, 0.5], ["O", "4g", 0.3137, 0, 0], ["O", "4h", 0.2849, 0, 0.5], ["O", "8n", 0, 0.1916, 0.2958]], "relaxed_in": "r²SCAN", "starting_structure": "a calculated one from the Alexandria database"}, "values": {"filled_shells": {"Tl 6s": {"electrons_per_atom": 0.8, "centre_eV": -5.38, "lower_mark_eV": -6.4, "upper_mark_eV": -2.4}, "Tl 6p": {"electrons_per_atom": 0.7, "centre_eV": -3.22, "lower_mark_eV": -5.5, "upper_mark_eV": -1.7}, "Sc 3d": {"electrons_per_atom": 1.1, "centre_eV": -2.81, "lower_mark_eV": -6.2, "upper_mark_eV": -1.1}, "I 5p": {"electrons_per_atom": 1.4, "centre_eV": -6.47, "lower_mark_eV": -6.8, "upper_mark_eV": -5.6}, "O 2p": {"electrons_per_atom": 5.0, "centre_eV": -2.41, "lower_mark_eV": -5.9, "upper_mark_eV": -0.7}}, "shares_within_0.3_eV_of_the_valence_band_top_percent": {"O 2p": 94, "Tl 6s": 1, "Sc 3d": 1, "the rest": 3}, "shares_within_0.3_eV_of_the_conduction_band_bottom_percent": {"O 2p": 26, "Tl 6s": 21, "Sc 3d": 19, "the rest": 34}, "shares_of_the_highest_filled_state_percent": {"O 2p": 100}, "shares_of_the_lowest_empty_state_percent": {"Tl 6s": 23, "O 2p": 22, "Sc 3d": 19, "the rest": 36}}, "ground_state": {"method": "r²SCAN", "program": "our DFT code", "energy_above_hull_meV_per_atom": 0, "magnetic_order": "none"}, "run_times": {"this_property": ["Our DFT code, r²SCAN single point with density of states (12 atoms, 144 k-points, 1,296-point k-mesh for the density of states): 12 s on 16 vCPUs (Intel Xeon)."]}}